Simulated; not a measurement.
{"step": "SiH3N(C(CH3)(NCH3))(CH3)* → Me-amd* + SiH3*", "abbreviations": {"Me-amd": "N,N'-dimethylacetamidinate, C4H9N2"}, "face": "Ni(111)", "about": "Part of a network of reactions for the thermal atomic layer deposition of Ni on itself. The slab was cut from the crystal at rev-vdW-DF2's lattice (a = 3.497 Å), and is 6.1 Å thick, with its lowest 50% of atoms held. It's a magnet in rev-vdW-DF2, with up to 0.7 μB on an atom, and the learned potentials that proposed its structures take no spin. In rev-vdW-DF2's tests of this slab with Cl, CO and an adatom, a finer k-mesh than the energies' moved an energy of adsorption by up to 0.01 eV (0.8%), a wider cell (where the site was the same) by 0.007 eV (0.4%), and more held layers by 0.01 eV (0.6%), where the percentages are of those energies' mean size. r²SCAN+rVV10 makes the clean slab a stronger magnet than rev-vdW-DF2 does (0.81 μB an atom against 0.65), and can stand apart on it: counted from CH₄ and H₂, it puts a C atom 0.48 eV higher, against at most 0.13 on the pure metals without spin.", "method": "Plane-wave PAW DFT in our DFT code. rev-vdW-DF2 made the structures and vibrations, from starts that learned potentials proposed, and r²SCAN+rVV10, optB88-vdW and RPBE are single points on those structures. optB88-vdW is close kin to rev-vdW-DF2, so their agreement shows little, and RPBE has no dispersion, so it binds large fragments too weakly. A star marks what is adsorbed. Each fragment is alone in its cell on a clean face, where a film that grows is crowded and rough. Energies are electronic, with no zero-point energy unless they say so. The slab is Ni64, with its lowest 32 atoms held, in a cell of 0.85 nm² by 25 Å, with a dipole correction. Its k-mesh is 2×2 shifted for structures and 3×3 shifted for energies, which are extrapolated from a Gaussian smearing of 0.2 eV. Each energy had a search for lower electronic states. rev-vdW-DF2's also tested for a magnet, and the other methods have spin only where it found one. Wavenumbers are with the slab held still, so by the reduced mass the stretch of a bond to one of its atoms is too low, by up to about half where that atom is much the lighter. Reactants and products are each at their lowest found, and apart, from runs that aren't among those timed here. For a metal complex that any cycle doses, a whole silane, H2, O2, O3 and N2O, that is only among the forms in which it lands from the gas. Free molecules and solids were relaxed in rev-vdW-DF2 too, in cells and meshes of their own, and each method has one cutoff for them and the slab. Atoms count as bonded within 1.22 times the sum of their covalent radii plus 0.1 Å, and hollows of different stacking aren't told apart.", "search": "The learned potential PET-MAD began 36 scans and 80 guesses with the bonds half made, and refined the lowest. Another learned potential climbed from 32 copies of the lowest tops. DFT tried 2 of the lowest paths, and a lower one may exist. Moves between sites and conformers are taken to be faster than the step. One calculator jumped between all these structures, which is the likely cause of any warning on its trajectory's energy.", "known_errors": ["Against 15 barriers of small molecules on Ru, Rh, Ir and NiAl, derived from measurements (three are those of functionals that match molecular beams, one of them RPBE), the mean absolute error was 0.41 eV (46% of the mean size) in rev-vdW-DF2, 0.50 (55%) in r²SCAN+rVV10, 0.35 (39%) in optB88-vdW and 0.16 (18%) in RPBE. On average rev-vdW-DF2 put the 7 from the gas 0.56 eV (77%) too low, the 5 splittings on the surface 0.29 eV (31%) too low and the 3 recombinations 0.28 eV (22%) too high. In rev-vdW-DF2, 29 differences between them of over 0.2 eV (0.87 on average) were 58% off, and 86% had the right sign. So rev-vdW-DF2 missed our pass mark (0.2 eV and 25%, with differences under 50% off and 85% right in sign). RPBE met it. Trends between faces are barely tested. No measured case had a halogen, a precursor or a large ligand, or was on Mo or a silicide.", "A random 162 steps were searched again on PET-MAD alone, about three times as hard and from another seed. In rev-vdW-DF2 its top was over 0.1 eV lower (about 14% of a typical barrier) in 24, and that much higher in 11. Only 10 of the lower ones were converged saddles that lead to the products, and those were at most 0.5 eV lower.", "As a test of the program alone, VASP made r²SCAN+rVV10 single points on the same structures for 1099 steps of smaller fragments without spin. Its barriers differed from our DFT code's by a mean 0.004 eV (0.6% of their mean size), and by at most 0.03."], "outcome": "On the lowest proposed path DFT couldn't converge this step's saddle, so the barrier is only an estimate, which may be too high or too low. The top is no stationary point: DFT relaxed it with its reacting coordinates held where PET-MAD's path was highest, and with springs on any other bond within the adsorbate that was about to part. Its distances from the slab were held too, as a first relaxation slid away from that point or was otherwise unsound. ", "in_rev-vdW-DF2": {"apart": {"Me-amd*": "N to 1 Ni; N to 2 Ni", "SiH3*": "Si to 3 Ni; H to 1 Ni (×2)"}, "at_the_top": {"bonds_to_the_slab_Å": "none, and the nearest contact is 1.84 Å", "own_bonds_Å": {"C1–N5": 1.44, "N5–C6": 1.29, "C6–C7": 1.5, "C6–N11": 1.39, "N11–C12": 1.43, "C12–H14": 1.15, "N11–Si16": 1.78, "Si16–H17": 1.49, "Si16–H18": 1.49, "Si16–H19": 1.5}, "bader_charge_e": 0.05, "bader_charges_e": {"C1": 0.37, "N5": -1.16, "C6": 1.03, "C7": -0.01, "N11": -1.43, "C12": 0.36, "Si16": 2.75}, "work_function_eV": {"clean": 5.33, "with_it": 5.03}, "moment_of_the_cell_μB": {"clean": 41.45, "with_it": 41.29}, "largest_move_of_a_slab_atom_Å": 0.06, "wavenumbers_cm-1": "19i 21 33 36 41 62 80 100 107 134 182 220 247 326 332 355 421 528 536 650 666 684 819 895 931 945 949 999 1049 1085 1096 1121 1145 1225 1276 1312 1357 1376 1381 1396 1402 1420 1430 1452 1635 2115 2176 2188 2397 2809 2908 2923 2954 2963 2978 3024 3049", "structure_Å": "C1 0.00 0.00 5.72; H2 0.57 -0.94 5.77; H3 -0.90 -0.18 5.11; H4 -0.33 0.22 6.75; N5 0.85 1.07 5.26; C6 0.70 1.68 4.14; C7 -0.30 1.43 3.05; H8 -1.01 0.63 3.30; H9 -0.87 2.33 2.79; H10 0.24 1.11 2.13; N11 1.65 2.67 3.93; C12 1.73 3.45 2.74; H13 2.40 4.31 2.88; H14 2.19 2.84 1.89; H15 0.75 3.82 2.40; Si16 2.89 2.66 5.21; H17 2.39 3.09 6.54; H18 3.65 1.39 5.27; H19 3.81 3.73 4.71"}}, "notes": ["SiH3N(C(CH3)(NCH3))(CH3)* has no energy, as it relaxed to [CH3][N]1[SiH]2[N]([CH3])[C]12[CH3]* + 2 H*."], "doubts": ["Some of these results are doubtful; see the notes after them."], "notes_on_the_results": {"doubts": ["On PET-MAD the molecule broke as it landed in 111 of 112 tries, so it probably also has a faster way to split than this one."]}, "run_times": ["a search for a fragment's poses with the learned potential PET-MAD (83 atoms): 1,265 s on 16 vCPUs (Intel Xeon).", "a search for a step's saddles with the learned potential PET-MAD (83 atoms): 6,657 s on 16 vCPUs (Intel Xeon).", "rev-vdW-DF2 search for a saddle and its ends in our DFT code, with the learned potential PET-MAD choosing the steps (83 atoms): 4,071 s on 16 vCPUs (Intel Xeon).", "rev-vdW-DF2 relaxation of a slab in our DFT code (64 atoms): 78 s on 16 vCPUs (AMD EPYC).", "rev-vdW-DF2 single point on a slab in our DFT code, with a search for lower electronic states, 3 runs (64 to 83 atoms): 123 to 280 s each on 16 vCPUs (AMD EPYC, Intel Xeon).", "r²SCAN+rVV10 single point on a slab in our DFT code, with a search for lower electronic states, 2 runs (64 to 83 atoms): 458 to 859 s each on 16 vCPUs (AMD EPYC).", "optB88-vdW single point on a slab in our DFT code, with a search for lower electronic states, 2 runs (64 to 83 atoms): 406 to 463 s each on 16 vCPUs (Intel Xeon).", "RPBE single point on a slab in our DFT code, with a search for lower electronic states, 2 runs (64 to 83 atoms): 187 to 222 s each on 16 vCPUs (Intel Xeon).", "searches for saddles and their ends with a learned potential, and not DFT (83 atoms): 9 s on one shared H100.", "rev-vdW-DF2 relaxation of a held top in our DFT code, with the learned potential PET-MAD choosing the steps (83 atoms): 380 s on 16 vCPUs (Intel Xeon).", "rev-vdW-DF2 force constants of an adsorbate by finite differences in our DFT code, 4 runs (83 atoms): 631 to 2,183 s each on 16 vCPUs (AMD EPYC, Intel Xeon)."]}